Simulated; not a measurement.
{"formula": "ZnGa4As4S", "space_group": "R3m", "property": "point defect", "of": {"defect": "As on S's site"}, "method": {"name": "r²SCAN supercell at one k-point, searched from several starting structures in PBEsol, corrected for its size, and set against HSE06's band edges", "program": "VASP 6.6.1, with our DFT code for the band edges and the permittivity, and pydefect 0.10.1 for the correction"}, "notes": ["Charges from +1 to −1 were calculated, in a supercell of 70 atoms whose images lie 10.5 Å apart. There, at one mean-value k-point, away from Γ, VASP relaxed ten defect structures with PBEsol, and then, with r²SCAN, the best at each charge that the defect held. A relaxation stops, often at its first step in the second functional, once it is predicted to gain under 4 meV more in the first or 8 meV in the second, and that gain is counted. One that runs out of steps may have up to 50 meV left. The size correction (after Kumagai and Oba) uses a static permittivity of 12.3 to 12.8 by axis.", "Only the nearest neighbours are listed, so longer bonds may be left out."], "caution": "Some of these results are doubtful; see the notes after them.", "values": {"host_band_gap_eV": 1.42, "stable_charges": [0, -1], "transition_levels": [{"charges": "0/-1", "above_valence_band_eV": 0.04, "below_conduction_band_eV": 1.39, "kind": "shallow acceptor"}], "formation_energy_with_fermi_level_at_valence_band_top_eV": {"0": 0.23, "-1": 0.27}, "formation_energy_with_fermi_level_in_mid_gap_eV": -0.44, "growth_for_these_energies": {"favours_the_defect": "most", "chemical_potentials_from_elements_at_0_K_eV": {"As": -0.23, "S": -1.75}, "in_equilibrium_with": ["the phases into which the crystal would decompose, in its place", "solid ZnS from the Materials Project", "solid Zn₃As₂ from the Materials Project", "solid ZnAs₂ from the Materials Project"]}, "opposite_growth": {"chemical_potentials_from_elements_at_0_K_eV": {"As": -0.52, "S": -1.17}, "in_equilibrium_with": ["the phases into which the crystal would decompose, in its place", "solid GaAs from the Materials Project", "solid GaS from the Materials Project"], "adds_to_formation_energy_eV": 0.87}}, "structure": {"cell": {"a": 3.977, "c": 48.6}, "sites": [["Zn", "3a", 0, 0, 0], ["Ga", "3a", 0, 0, 0.1994], ["Ga", "3a", 0, 0, 0.3978], ["Ga", "3a", 0, 0, 0.6003], ["Ga", "3a", 0, 0, 0.7985], ["As", "3a", 0, 0, 0.1486], ["As", "3a", 0, 0, 0.5496], ["As", "3a", 0, 0, 0.7477], ["As", "3a", 0, 0, 0.9505], ["S", "3a", 0, 0, 0.3501]], "relaxed_in": "r²SCAN", "starting_structure": "a calculated one, made by putting other elements into a structure from the Materials Project or the Crystallography Open Database and relaxing it with the learned potential PET-OMat"}, "ground_state": {"method": "r²SCAN", "program": "our DFT code", "energy_above_hull_meV_per_atom": 22, "magnetic_order": "none"}, "notes_on_the_results": {"notes": ["Aligned by the mean electrostatic potential, HSE06's valence-band top lies 0.16 eV below r²SCAN's, and its conduction-band bottom 0.24 eV above r²SCAN's, whose gap is 1.02 eV with the supercell's settings. Unless it is said below, a deep level stays put while those edges move, so its depth changes by that edge's shift.", "The level (0/−1) is shallow: no deeper state of its hole was found by a search that began in PBEsol, and a hydrogen-like model with a calculated band mass of 0.43 free-electron masses binds it by roughly 0.037 eV.", "At a charge of −1, it has 1 Ga at 2.35 Å and 3 Zn at 2.42 Å, where S had 1 Ga at 2.32 Å and 3 Zn at 2.44 Å.", "These energies put the crystal 22 meV per atom above its competing phases of other formulas, which is within the functional's error, so it is taken as level with them, which narrows the chemical potentials' range or fixes them.", "With the Fermi level at the valence-band top, the formation energy is 1.77 eV at a charge of +1. By these runs that charge is never stable, and in a larger cell the defect may not keep it.", "With the Fermi level less than 1.16 eV below the conduction-band bottom its energy is below zero, so it would form until it had pushed the Fermi level back.", "The remaining notes are on the crystal's structure and ground state.", "At its size, the gap in r²SCAN is typically 20 to 40% too narrow, by our tests, and can be under half the real one."], "on_the_method": {"known_error": "This sort of defect wasn't checked systematically, but donors' levels deeper than 0.1 eV were 0.4 eV from measured ones on average, and anion vacancies' 0.6 eV; formation energies were 0.5 eV off for Schottky and Frenkel pairs, nearly all in halides, and a like calculation of neutral oxygen vacancies was 0.8 eV off."}}, "run_times": {"this_property": ["Our DFT code, r²SCAN single point (10 atoms, 49 k-points): 7 s on 4 vCPUs (Intel Xeon 6975P-C).", "Our DFT code, HSE06 single point with band energies (10 atoms, 100 k-points, bands at 2 k-points): 1.9 min on 16 vCPUs (AMD EPYC).", "Our DFT code, r²SCAN single point with band energies (10 atoms, 100 k-points, bands at 4 k-points): 11 s on 4 vCPUs (AMD EPYC).", "Our DFT code, r²SCAN DFPT Γ-point phonons, permittivity and Born charges with their ground state (10 atoms, 121 k-points, 484-point k-mesh for the density and further k-points of its own for the field's response): 3.0 min on 16 vCPUs (AMD EPYC).", "pydefect, finite-size charge corrections, 9 runs: 2 to 3 s each on 4 vCPUs (Intel Xeon), summing to 20 s.", "Its runs, timed or not, include those on the perfect crystal, and any on an element, but not those behind its hull of competing phases."]}}